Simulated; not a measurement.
{"formula": "MnGa2Te3S", "space_group": "P1", "property": "lattice thermal conductivity", "of": {"temperature_K": 300}, "method": {"name": "the phonons' Boltzmann equation with three-phonon, four-phonon and isotope scattering but none by spins, and wave-like tunnelling between branches, on forces from r²SCAN+rVV10", "program": "The DFT code, phono3py 4.13 and FourPhonon 1.3, with our own scripts for the force constants", "known_error": "In our test of r²SCAN near 300 K on 44 crystals that are bonded in three dimensions, it lay typically 13% above single crystals' measured values and 50% above polycrystals', and one in ten was off by a factor of 2. None of those was a metal or a magnet, or held hydrogen."}, "notes": ["Te and S are ordered here on sites with like surroundings, over which a real sample may mix them at random. The conductivity is the ordered model's. Scattering by disorder is left out, so the disordered alloy's may be several times lower, above all where it mixes unlike masses.", "The conductivity is a mean over directions, for the perfect lattice as it is at 0 K, whether or not that survives to this temperature.", "The force constants were fitted to the forces in 142 randomly displaced supercells, with Born charges found by perturbation theory with PBEsol+U, on the crystal as relaxed in that, with a U of 3.9 eV on Mn.", "The forces are those of the antiferromagnetic state that was calculated, at 0 K. Heat that the spins carry is left out, and so is their scattering of phonons. That scattering would lower the lattice's part, above all where the spins are disordered. In our test at 300 K, MnF₂, MnO and MnTe, and NiO and Fe₂O₃ with a U, came out at 0.7 to 1.4 times their measured conductivities, but Cr₂O₃ at 3.4 times.", "The strongest bonds set the cubic forces' share, which says little of a loosely held atom.", "The carriers' medians are weighted by the heat that each mode carries, and that of the free path needn't be the product of the other two. These medians follow whichever modes still carry the heat, so more scattering can raise them.", "Branches are counted from the lowest at each wavevector.", "The phonons' mesh has 1,573 wavevectors, and a listed mode's share of the heat is that of all its equivalent wavevectors together. The modes nearest Γ also stand for the longer waves that the mesh misses, so their shares, and those of the lowest frequencies, depend on the mesh.", "Tunnelling between branches is in the conductivity, and is left out of the shares of the heat and of the medians.", "The grains' walls are taken to scatter every phonon. The values by axis within one grain include tunnelling.", "An element's sites are numbered in the order in which the structure lists them.", "The heat capacity and the diffusivity too are the vibrations' alone.", "Wavevectors q are in the reciprocal axes of the conventional cell.", "The values leave out spin–orbit coupling.", "The remaining notes are on the crystal's structure and ground state.", "Without a U, the gap in r²SCAN+rVV10 of a compound with moments on an open d shell can be several times too narrow.", "With spin–orbit coupling a gap in r²SCAN+rVV10 is usually too narrow, so it needn't be nearer the real one than the gap without.", "r²SCAN+rVV10 can choose the wrong magnetic order, or give one to a crystal that really has none."], "values": {"conductivity_W_per_m_K": 5.1, "conductivity_by_axis_W_per_m_K": {"a": 4.6, "b": 4.5, "c": 5.7}, "principal_conductivities_W_per_m_K": [4.2, 4.8, 6.4], "isotopically_pure_conductivity_W_per_m_K": 5.2, "conductivity_in_100_nm_grains_W_per_m_K": 2.7, "conductivity_by_axis_within_one_100_nm_grain_W_per_m_K": {"a": 2.4, "b": 2.4, "c": 2.9}, "frequency_below_which_heat_is_carried_in_100_nm_grains_cm-1": {"50%": 40, "90%": 77}, "percent_of_heat_by_the_lowest_three_branches_in_100_nm_grains": 77, "lattice_thermal_diffusivity_mm2_per_s": 3.7, "isochoric_heat_capacity_MJ_per_m3_K": 1.37, "heat_carriers": {"median_free_path_nm": 88, "median_speed_km_per_s": 1.8, "median_lifetime_ps": 43, "percent_of_heat_capacity_that_carries_half_the_heat": 1.1}, "frequency_below_which_heat_is_carried_cm-1": {"50%": 32, "90%": 62}, "percent_of_heat_by_frequency_cm-1": {"0 to 10": 5, "10 to 20": 20, "20 to 30": 20, "30 to 40": 23, "40 to 50": 15, "50 to 60": 6, "60 to 70": 3, "70 to 80": 3, "over 80": 4}, "percent_of_heat_by_branch": {"1": 34, "2": 29, "3": 24, "4": 3, "5": 2, "6": 2, "7 to 21": 6}, "modes_that_carry_the_most_heat": [{"branch": 1, "at": "q = (1/13, 0, 0)", "equivalent_wavevectors": 2, "frequency_cm-1": 9, "speed_km_per_s": 2.4, "lifetime_ps": 340, "percent_of_heat": 1.7}, {"branch": 3, "at": "q = (0, 0, 1/11)", "equivalent_wavevectors": 2, "frequency_cm-1": 17, "speed_km_per_s": 3.5, "lifetime_ps": 160, "percent_of_heat": 1.6}, {"branch": 3, "at": "q = (1/13, 0, 0)", "equivalent_wavevectors": 2, "frequency_cm-1": 16, "speed_km_per_s": 3.4, "lifetime_ps": 160, "percent_of_heat": 1.6}, {"branch": 1, "at": "q = (0, 1/11, −1/11)", "equivalent_wavevectors": 2, "frequency_cm-1": 9, "speed_km_per_s": 2.4, "lifetime_ps": 260, "percent_of_heat": 1.4}, {"branch": 3, "at": "q = (0, 1/11, −1/11)", "equivalent_wavevectors": 2, "frequency_cm-1": 19, "speed_km_per_s": 3.2, "lifetime_ps": 140, "percent_of_heat": 1.4}, {"branch": 1, "at": "q = (1/13, 0, −1/11)", "equivalent_wavevectors": 2, "frequency_cm-1": 8, "speed_km_per_s": 1.6, "lifetime_ps": 470, "percent_of_heat": 1.1}, {"branch": 3, "at": "q = (1/13, 0, −1/11)", "equivalent_wavevectors": 2, "frequency_cm-1": 21, "speed_km_per_s": 3.8, "lifetime_ps": 81, "percent_of_heat": 1.1}, {"branch": 1, "at": "q = (0, 1/11, 0)", "equivalent_wavevectors": 2, "frequency_cm-1": 9, "speed_km_per_s": 2.0, "lifetime_ps": 260, "percent_of_heat": 1.1}], "heat_capacity_weighted_anharmonic_linewidth_percent_of_frequency": 1.1, "cubic_forces_at_classical_thermal_displacements_percent_of_harmonic": 20, "four_phonon_percent_of_heat_carrying_phonons_scattering": 10, "tunnelling_percent_of_conductivity": 1}, "structure": {"cell": {"a": 5.889, "b": 5.998, "c": 6.994, "alpha": 115.04, "beta": 113.26, "gamma": 91.16}, "sites": [["Mn", "1a", 0, 0, 0], ["Ga", "1a", 0.2291, 0.6946, 0.4673], ["Ga", "1a", 0.4544, 0.4567, 0.9861], ["Te", "1a", 0.0678, 0.5585, 0.7092], ["Te", "1a", 0.5944, 0.1013, 0.7083], ["Te", "1a", 0.8393, 0.8489, 0.2527], ["S", "1a", 0.3506, 0.3619, 0.2344]], "relaxed_in": "r²SCAN+rVV10", "starting_structure": "a calculated one from the Open Quantum Materials Database"}, "ground_state": {"method": "r²SCAN+rVV10", "program": "dft", "energy_above_hull_meV_per_atom": 51, "magnetic_order": "antiferromagnetic"}, "notes_on_the_results": {"notes": ["The direction of the lowest principal value lies 40° from b.", "The conductivity would be 11% higher without four-phonon scattering, and unchanged in the relaxation-time approximation.", "Our own correction for the longest sound waves, which phono3py's mesh samples poorly, gives 11% of the conductivity.", "By the fitted force constants, the lowest optical mode at Γ is 59 cm⁻¹, with 71% of its kinetic energy on Te (33% on Te2 and 20% on Te1), 16% on Mn and 10% on Ga; and the lowest mode of the waves that double the cell, at q = (0, 1/2, 0), is 34 cm⁻¹, with 63% of its kinetic energy on Te (31% on Te3 and 26% on Te1) and 26% on Ga (16% on Ga1). Under 40 cm⁻¹ the fit can be off by tens of cm⁻¹, and can hide a weak instability. A mode can be low because its atoms are heavy, so these shares needn't show which atom is held most loosely.", "A separate calculation of its harmonic spectrum, by frozen waves, found no imaginary mode at its own wavevectors."]}, "run_times": {"this_property": ["Drawing of randomly displaced supercells: 2 s on 4 vCPUs (AMD EPYC).", "r²SCAN+rVV10 single point, 146 runs (spin-polarised): from 16 s (42 atoms, 6 k-points) to 2.5 min (70 atoms, 12 k-points) on 16 vCPUs, summing to 88 min.", "PBEsol+U single point (14 atoms, 24 k-points, spin-polarised): 19 s on 4 vCPUs (Intel Xeon).", "PBEsol+U single point (14 atoms, 108 k-points, spin-polarised): 24 s on 16 vCPUs (AMD EPYC).", "PBEsol+U relaxation (14 atoms, 24 k-points, spin-polarised, 6 steps): 17 s on 16 vCPUs (AMD EPYC).", "PBEsol+U single point with band energies, 4 runs (14 atoms, 108 k-points, spin-polarised): from 17 s (bands at 15 k-points) to 40 s (bands at 107 k-points) on 16 vCPUs (AMD EPYC), summing to 1.8 min.", "PBEsol+U DFPT permittivity and Born charges with their ground state (14 atoms, 48 k-points, 90-point k-mesh for the density and further k-points of its own for the field's response, spin-polarised): 3.9 min on 16 vCPUs (AMD EPYC).", "phono3py and FourPhonon, phonon Boltzmann transport with three-phonon scattering and randomly sampled four-phonon processes, after a fit of force constants to given forces (7 atoms, 1,573 three-phonon q-points): 8.9 min on 16 vCPUs (Intel Xeon).", "Together these used 28 vCPU-hours."]}}